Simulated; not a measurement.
{"formula": "Ba2GeTe5", "space_group": "Cm", "property": "spin–orbit splittings at the band edges", "method": {"name": "r²SCAN with spin–orbit coupling", "program": "dft", "known_error": "In our tests on 11 semiconductors with no atom heavier than tellurium, r²SCAN's split-off energies were typically 5% under the measured ones (in Carrier and Wei, arXiv:cond-mat/0403409), while its gaps are usually too narrow, and its spin splittings have had only one test against measurement (Sakano et al., arXiv:1205.3005)."}, "notes": ["The bands, and so the gap, were made self-consistent with spin–orbit coupling, with no atom moved.", "Coordinates of k are in the reciprocal axes of the conventional cell."], "caution": "Some of these results are doubtful; see the notes after them.", "structure": {"cell": {"a": 8.946, "b": 11.41, "c": 7.585, "beta": 128.61}, "sites": [["Ba", "4b", 0, 0.2466, 0], ["Ge", "2a", 0.1248, 0, 0.6368], ["Te", "2a", 0.3028, 0, 0.0665], ["Te", "2a", 0.3904, 0, 0.5703], ["Te", "2a", 0.7367, 0, -0.0049], ["Te", "4b", 0.4813, 0.2909, 0.5161]], "relaxed_in": "r²SCAN+rVV10", "starting_structure": "a calculated one from the Alexandria database"}, "values": {"r²SCAN_gap_without_the_coupling_eV": 0.34, "r²SCAN_gap_with_the_coupling_eV": 0.31, "valence_top_at": "near k = (0.01, 0.02, 0.49)", "conduction_bottom_at": "near k = (0.56, 0, −0.18)", "valence_spin_splitting_meV": 18, "valence_spin_splitting_coefficient_α_eV_Å": 0.77, "conduction_spin_splitting_meV": 84}, "ground_state": {"method": "r²SCAN+rVV10", "program": "dft", "energy_above_hull_meV_per_atom": 90, "magnetic_order": "none"}, "notes_on_the_results": {"notes": ["r²SCAN's gap with the coupling, 0.31 eV, is well under HSE06's with spin–orbit coupling, 0.61, which can make the spin splittings many times too large.", "Without the coupling, neither edge is a threefold level that lies clear of the other bands, so no split-off energy is given.", "Spins at the valence edge: the band's two branches lie 18 meV apart. The edge lies 0.013 Å⁻¹ from the zone-boundary point k = (0, 0, 0.5), where time reversal makes them meet, and 4.1 meV higher than the band there. Near that point they part by 2αk, with a linear coefficient α of 0.77 eV Å along [0 1 0] and next to nothing across it. The spins keep mostly to one axis, roughly along [1 0 1]. Their component along it makes up 100% of their squared length, with each direction of k weighted by its splitting squared. Rashba's pattern makes up 52% of the spins' squared length, with the same weights.", "Spins at the conduction edge: the band's two branches lie 84 meV apart, with their spins along [0 1 0]. The edge is a valley away from the k-points at which time reversal makes them meet, so it has no linear coefficient. Of such points the band comes nearest to the edge at the zone-boundary point k = (0, 0, 0.5), 204 meV higher, near which its branches part by 2αk, with α of 0.63 eV Å along [0 1 0], 0.18 along [3 0 −1], and next to nothing at right angles to both.", "The remaining notes are on the crystal's structure and ground state.", "The crystal lies 90 meV per atom above another structure of this formula, one built by analogy with a form of Ba₂SnTe₅, in space group Pnma.", "In r²SCAN+rVV10, a gap as narrow as this crystal's is often half the real one, or less."]}, "run_times": {"this_property": ["r²SCAN single point, 2 runs (8 atoms): 10 s (36 k-points) and 17 s (5×5×5 k-mesh) on 4 vCPUs (AMD EPYC).", "r²SCAN single point with band energies (8 atoms, 72 k-points, bands at 133 k-points): 24 s on 16 vCPUs (AMD EPYC).", "r²SCAN single point with band energies, 3 runs (8 atoms, 72 k-points): from 17 s (bands at 20 k-points) to 22 s (bands at 26 k-points) on 4 vCPUs (AMD EPYC), summing to 56 s.", "r²SCAN+SOC single point with band energies (8 atoms, 60 k-points, with a search for the band edges over many further k-points): 46 s on 16 vCPUs (AMD EPYC).", "Together these used 24 vCPU-minutes."]}}